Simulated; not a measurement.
{"formula": "CuC2NH2Br", "space_group": "P-1", "property": "surface energy and band edges", "of": {"face": "(1 -1 0)", "termination": "H, with H at 0.67 Å beneath it as cut"}, "method": {"name": "r²SCAN+rVV10 on a slab, with HSE06 for the band edges that are marked so", "program": "dft", "known_error": "In our tests on ten faces, ionisation energies were on average 0.4 eV off in HSE06 and 0.8 in r²SCAN, and up to 1.1 and 1.7 too low (MgO), and seven faces' affinities 0.3 and 0.4 eV off on average, and up to 0.9 and 1.2; the surface energy is untested."}, "notes": ["Layers, chains or molecules can stay where the learned potential left them, with forces under the limit, so the outer atoms' moves are unsure.", "The cut isn't flat, but goes round some atoms.", "The cut breaks 3.7 Cu–Br (2.49 Å) bonds per nm², besides 1.9 Cu–Cu (2.63 Å) contacts, for the two new faces together.", "The slab is bare and stoichiometric. A learned potential (PET-OMat) chose its cut and starting positions, from which r²SCAN+rVV10 relaxed it, with its middle held. A reconstruction may have been missed.", "The remaining notes are on the crystal's structure and ground state.", "r²SCAN binds monovalent Cu in halides too weakly against divalent Cu and the metal, by 0.3 to 0.5 eV for each Cu atom in our tests against measurement. So it makes the real CuCl, CuBr and CuI unstable, and halides with less Cu too stable.", "r²SCAN+rVV10 puts Cu's and Ag's filled d levels too high, so such a compound's gap is typically 0.6 to 1.1 eV too narrow, and can close."], "values": {"surface_energy_J_per_m2": 0.21, "ionisation_energy_eV": 4.71, "electron_affinity_eV": 3.68, "ionisation_energy_hse06_eV": 5.46, "electron_affinity_hse06_eV": 3.38, "gap_at_face_eV": 1.03, "tensile_surface_stress_averaged_over_directions_N_per_m": -0.4, "outer_atoms_move_out_from_slab_middle_A": {"H": -0.36}}, "structure": {"cell": {"a": 3.772, "b": 6.897, "c": 7.734, "alpha": 109.03, "beta": 99.26, "gamma": 95.76}, "sites": [["Cu", "2i", 0.1986, 0.443, 0.3728], ["C", "2i", 0.1148, 0.8262, 0.0098], ["C", "2i", 0.1887, 0.0068, 0.1643], ["N", "2i", 0.0746, 0.1826, 0.1561], ["H", "2i", 0.2102, 0.6857, 0.0181], ["H", "2i", 0.3403, 0.0117, 0.2976], ["Br", "2i", 0.2698, 0.3325, 0.6508]], "relaxed_in": "r²SCAN+rVV10", "starting_structure": "a measured one from the Crystallography Open Database", "slab": {"atoms": 84, "thickness_A": 20.6, "surface_cell": {"a": 7.52, "b": 7.73, "gamma": 112.3}}}, "ground_state": {"method": "r²SCAN+rVV10", "program": "dft", "energy_above_hull_meV_per_atom": 209, "magnetic_order": "none"}, "run_times": {"this_property": ["The learned potential PET-OMat, first guess at the structure, which DFT may not use (14 atoms): 11 s on 4 vCPUs (AMD EPYC).", "The learned potential PET-OMat, screening and relaxations of candidate slabs, 3 runs (at most 128 atoms): from 3.4 min (1 face) to 11 min (13 faces) on 16 vCPUs (AMD EPYC), summing to 18 min.", "r²SCAN+rVV10 relaxation in a fixed cell, 6 runs (cell with vacuum): from 13 s (28 atoms, 10 k-points, 8 steps) to 60 s (84 atoms, 9 k-points, 9 steps) on 16 vCPUs (AMD EPYC), summing to 3.4 min.", "r²SCAN+rVV10 single point, 10 runs: from 6 s (14 atoms, 192 k-points) to 22 s (84 atoms, 9 k-points, cell with vacuum) on 16 vCPUs (AMD EPYC), summing to 2.0 min.", "r²SCAN+rVV10 single point, 2 runs (14 atoms): 12 s (72 k-points) and 15 s (63 k-points) on 4 vCPUs (Intel Xeon).", "r²SCAN+rVV10 single point with band energies, 4 runs: from 7 s (14 atoms, 96 k-points, bands at 1 k-point) to 44 s (84 atoms, 9 k-points, bands at 20 k-points, cell with vacuum) on 16 vCPUs (AMD EPYC), summing to 1.8 min.", "r²SCAN+rVV10 single point with band energies (14 atoms, 48 k-points, bands at 1 k-point): 12 s on 4 vCPUs (Intel Xeon).", "HSE06 single point with band energies (14 atoms, 96 k-points, bands at 5 k-points): 28 s on 16 vCPUs (AMD EPYC).", "HSE06 single point, 3 runs (cell with vacuum): from 30 s (28 atoms, 10 k-points) to 41 s (56 atoms, 4 k-points) on 16 vCPUs (AMD EPYC), summing to 1.8 min.", "Together these used 7.4 vCPU-hours.", "These runs were for 3 cuts of its faces together."]}}